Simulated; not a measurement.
{"film": "amorphous In–Ga–Zn oxide (In:Ga:Zn = 5:1:6)", "defect": "an oxygen vacancy", "method": "Plane-wave PAW DFT in VASP 6.6.1, with the potentials In_d, Ga_d_GW, Zn, O and H, at 450 eV, in a periodic amorphous cell of about 72 metal atoms, made self-consistent at the one k-point (¼, ¼, ¼). Each run begins with a rough one in PBEsol, which in a charged cell gives a BRMIX warning, as it starts from neutral atoms. Every run is a single point at a structure that r²SCAN relaxed in our DFT code, in a cell that a learned potential had quenched. A defect's structure is a minimum from a search about one site. It needn't be the lowest there, nor its charge the stable one. The cell has one defect for about 100 O, and a uniform background cancels any charge. Its O are matched to the perfect film's by the least movement, which also names any vacant site, and a distance from the defect is from the nearest of that site and its H. r²SCAN and LAK are meta-GGAs, and HSE06 is a screened hybrid. A shift is a core electron's binding energy, as XPS sees it, less its element's mean in the perfect cell. An initial-state shift has no hole, and is that of the depth of r²SCAN's 1s level, for the metals too. A shift with the hole comes from the cost in total energy of taking an electron from one atom's O 1s, In 3d, Ga 2p or Zn 2p shell and out of the cell, while the valence electrons relax, without spin, and the atoms and the other core electrons are held. That cost less the 1s level's depth is set against its mean over eight O, or two atoms of that metal, drawn at random from the perfect cell, and the difference is added to the initial-state shift. A defect's cell is aligned with the perfect one on the levels of the half of the atoms that lie furthest from the defect. The atoms described are any hydroxyl's O, the nearest metal to any H on metal and, where electrons are trapped, the nearby metal or pair of metals whose spheres gain most s electrons in r²SCAN. Beside an H, those must also match the metals that hold the electrons in our DFT code. If that leaves no O or no metal, the most changed one is added, which is that within 4 Å whose 1s level the defect moves most, up or down. In, Ga and Zn count as bonded to O within 2.65, 2.35 and 2.5 Å, and to H within 2.45, 2.2 and 2.25, and H to O within 1.3.", "film's_making": "The film is modelled by 7 cubic, periodic and stoichiometric cells of 162 atoms, with no surface and no hydrogen of their own. A learned potential cooled each from a melt, at 10 K/ps from 1,900 to 700 K, at no pressure. 1 more of this film's cells was dropped for beginning to crystallise. r²SCAN relaxed the cells to zero pressure, though a cube keeps a shear stress of about 1 GPa, and aged them: it put a vacancy (neutral, and +2) or a proton at each O, or a hydride beside each metal atom, relaxed, undid that and relaxed again, and kept any form that was over 0.04 eV lower with no O–O or metal–metal bond. A wider search can still find lower ones. A sputtered or ALD film isn't made so, and its structure may differ.", "known_errors": "An initial-state shift can have the wrong sign beside a defect: in our first 450 or so defects, r²SCAN's hole added 0.4 to 1.0 eV at a hydroxyl, and took 0.3 to 1.0 eV from a metal with trapped electrons, 0.2 ± 0.1 from a hydride's metal and 0.1 ± 0.2 from an O beside a vacancy. Beside a charged defect that was alone, with no free carriers, the shifts would be roughly 0.2 eV higher for each positive charge and lower for each negative one, which can be 100% of them, and that isn't added. The few drawn atoms leave the zero of the shifts with a hole unsure by about 0.04 eV, or 8% of a shift of 0.5 eV. In five defects' cells, a cutoff of 600 eV or four k-points moved r²SCAN's shifts by at most 0.01 eV, or 2% of their mean size. Between gases, such shifts were within about 5% of those of PySCF with all electrons, though each metal had only two or three gases. No larger cell was tried, and no second code has repeated a film.", "lab_check": "Against hydroxyls' measured O 1s shifts in eight crystalline hydroxides and oxyhydroxides, r²SCAN's were 14% (0.16 eV) off on average, mostly too small, which passes our bar of 25%. LAK's and HSE06's were 12% off. In amorphous InGaZnO₄, ZnGa₂O₄ and ZnAl₂O₄, seven separations of O 1s from a metal's line, less the same in that metal's own oxide, were 92% (0.23 eV) off in r²SCAN, which misses that bar, though the sources themselves scatter by 0.1 to 0.3 eV. The shifts of metal–metal bonds in GaSe and InSe had the right sign and were 33% too small, but are too few for a test. No shift at a vacancy or a hydride was checked.", "series": "XPS shifts: oxygen vacancies in amorphous In–Ga–Zn oxide (In:Ga:Zn = 5:1:6)", "cell": {"name": "cell 5, site 156", "atoms_with_no_defect": "In30 Ga6 Zn36 O90", "side_Å": 12.78, "film's_density_g/cm³": 6.14}, "charge": "+2", "metals_about_the_vacant_site_in_the_perfect_film": "Zn4", "atoms_within_4_Å_of_the_defect_or_described_below,_by_their_numbers_in_this_cell,_xyz_in_Å": "the vacant site: 0.00 0.00 0.00; Zn 71: 0.15 2.00 -1.55; Zn 45: -1.15 0.37 2.26; Zn 61: -0.68 -2.24 -1.08; O 126: -1.76 1.44 -1.51; Zn 59: -2.81 0.00 -0.67; O 93: 0.08 -1.35 -2.58; Zn 43: 2.17 -1.96 0.79; O 113: 2.07 2.03 -0.89; O 146: 2.89 -0.75 -0.57; O 100: -2.78 0.33 1.29; O 94: -2.35 -2.00 -0.12; O 131: 0.85 -2.97 -0.21; O 103: 1.69 -1.37 2.52; In 18: 1.98 -0.47 -2.72; O 118: -1.43 -1.45 2.76; O 75: -0.40 3.43 -0.25; O 108: 0.54 1.18 -3.31; O 151: -0.04 1.39 3.31; In 13: -1.27 0.07 -3.49; Zn 50: 3.62 0.98 -0.08; Zn 41: -2.43 2.99 -0.57", "atoms": [{"line": "O 1s of atom 100", "is": "the most changed O within 4 Å", "neighbours_(and_how_many_O_each_metal_has)": "Zn at 1.90 Å (3 O), Zn at 1.91 Å (3 O), Zn at 1.98 Å (5 O), In at 2.23 Å (5 O)", "from_the_defect_Å": 3.08, "in_the_perfect_film": "Zn at 1.88 Å (3 O), Zn at 1.95 Å (5 O), Zn at 2.03 Å (4 O), In at 2.18 Å (5 O)", "moved_from_there_Å": 0.07, "initial-state_shift_in_r²SCAN_eV": 0.51, "of_which_the_change_from_the_perfect_film_eV": 0.39, "shift_with_the_hole_eV": {"r²SCAN": 0.61, "LAK": 0.58, "HSE06": 0.61}}, {"line": "Zn 2p of atom 45", "is": "the most changed metal within 4 Å", "neighbours": "O at 1.83, 1.90 and 1.91 Å; nearest metal Ga at 2.82 Å", "from_the_defect_Å": 2.56, "in_the_perfect_film": "O at 1.93, 1.95, 1.98 and 2.03 Å; nearest metal Ga at 3.02 Å", "moved_from_there_Å": 0.62, "initial-state_shift_in_r²SCAN_eV": 0.82, "of_which_the_change_from_the_perfect_film_eV": 1.19, "shift_with_the_hole_eV": {"r²SCAN": 0.64, "LAK": 0.59, "HSE06": 0.71}}], "other_atoms_within_4_Å": {"columns": "the atom (and its neighbours), its distance from the defect in Å, its initial-state shift in r²SCAN, and the change in that from the perfect film, in eV", "rows": ["Zn 71 (4 O, was 5 O) 2.53 0.40 0.42", "Zn 61 (4 O) 2.58 0.26 0.34", "O 126 (InZn3) 2.73 -0.05 0.21", "Zn 59 (5 O) 2.88 0.13 0.05", "O 93 (In2Zn2) 2.91 0.11 0.08", "Zn 43 (4 O) 3.03 0.16 0.33", "O 113 (In2Zn2) 3.04 0.12 0.20", "O 146 (InZn3) 3.04 0.18 -0.04", "O 94 (In2Zn2) 3.09 0.28 0.20", "O 131 (InZn3) 3.10 0.16 0.29", "O 103 (In2Zn) 3.33 0.03 0.06", "In 18 (6 O) 3.40 0.29 -0.15", "O 118 (In2Zn) 3.43 -0.31 0.29", "O 75 (In2Zn2) 3.46 0.02 0.18", "O 108 (In3Zn) 3.56 0.20 -0.10", "O 151 (GaZn2) 3.59 0.33 0.32", "In 13 (6 O, was 5 O) 3.72 -0.20 -0.05", "Zn 50 (4 O) 3.75 0.13 -0.07", "Zn 41 (4 O) 3.89 0.44 0.30"]}, "initial-state_shifts_in_r²SCAN_of_the_cell's_89_O": {"mean_change_from_the_perfect_film_of_the_12_within_4_Å_eV": 0.17, "greatest_eV": {"here": 0.97, "at_the_same_sites_in_the_perfect_film": 0.98}, "number_over_+0.8_eV": {"here": 3, "at_the_same_sites_in_the_perfect_film": 3}}, "rough_addition_to_the_shifts_beside_the_defect_if_it_were_alone,_with_no_background_or_free_carriers,_as_a_point_charge_in_the_film's_calculated_static_permittivity_eV": 0.38, "mean_seconds_for_one_hole_on_16_vCPUs,_with_the_last_two_starting_from_r²SCAN's_orbitals": {"the start in PBEsol": 200, "r²SCAN": 306, "LAK": 388, "HSE06": 2086}, "run_times": ["r²SCAN ground state, with core levels and field gradients, in VASP, 2 runs (161 to 162 atoms): 502 to 504 s each on 16 vCPUs (Intel Xeon).", "single points with a core hole in r²SCAN, then LAK, then HSE06, in VASP, 2 runs (161 atoms): 2,443 to 3,520 s each on 16 vCPUs (AMD EPYC, Intel Xeon).", "LAK ground state, with core levels and field gradients, in VASP (161 atoms): 786 s on 16 vCPUs (AMD EPYC).", "HSE06 ground state, with core levels and field gradients, in VASP (161 atoms): 3,040 s on 16 vCPUs (AMD EPYC)."]}